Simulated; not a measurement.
{"title": "AsH₃(g) → AsH₂* + H*, at the two atoms of one dimer (bare Si and bare Si) on Si(001)-2×1, with one As atom in the nearest like top site that isn't bonded to the site", "sort": "dissociative adsorption", "process": "epitaxy on Si from the vapour, or its doping, pretreatment or contamination", "equation": "AsH₃(g) → AsH₂* + H*", "surface": "Si(001)-2×1, with one As atom in the nearest like top site that isn't bonded to the site: rows of dimers, eight to a cell. It is clean. The site is the two atoms of one dimer (Si and Si), which are bare. In the equation, * marks a group on the surface.", "molecules": ["arsine"], "series": [{"series": "dissociative adsorption, as a guest atom changes (reaction: AsH₃(g) → AsH₂* + H*; crystal: Si; face: (001)-2×1; cover of the other sites: none; at the two atoms of one dimer (bare Si and bare Si))", "what_changes": "a guest atom", "here": "with one As atom in the nearest like top site that isn't bonded to the site"}, {"series": "dissociative adsorption, as the reaction changes (crystal: Si; face: (001)-2×1; cover of the other sites: none; a guest atom: with one As atom in the nearest like top site that isn't bonded to the site; at the two atoms of one dimer (bare Si and bare Si))", "what_changes": "the reaction", "here": "AsH₃(g) → AsH₂* + H*"}], "method": {"slab": "The slab has 7 atomic layers, and was built at the bulk's r²SCAN+rVV10 lattice constants. Its lowest two layers are held, as is the underside's ending of H. The top's reconstruction and cover were chosen, and weren't tested against others. For this record DFT relaxed all but the 64 held atoms of the slab's 144 (Si₁₁₁AsH₃₂), in a periodic cell of 15.37 by 15.37 Å at 90° (2.36 nm²) that is 25 Å high.", "dft": "Plane-wave PAW DFT in our DFT code, with a cutoff of 510 eV (around which the plane waves fade out), the single k-point (0.25, 0.25), Gaussian smearing of 0.02 eV and a dipole correction. Each gas is one molecule in a box, at the same cutoff. Structures were converged on r²SCAN+rVV10's own forces, to 0.03 eV/Å unless a doubt says otherwise, by our optimiser, in which a learned potential only chooses the next point. Each energy is then a single point with a search for lower electronic states, magnetic ones included. The values in HSE06-D3(BJ), rev-vdW-DF2 and RPBE are such single points on r²SCAN+rVV10's structures, and not those methods' own minima or saddles. RPBE has no dispersion term, so can put a state that dispersion binds, as it does a large adsorbed molecule, far too high.", "search": "Paths were searched with the potential PET-MAD (PET-MAD-S 1.6, learned from r²SCAN without spin), with D3(BJ) added. From 2 choices of reacting atoms it relaxed 215 poses with the bonds half made, tried to climb from 26 of them to saddles, and drove the bonds from 36 other starts, and found 23 paths, repeats included. Some of those tries were on this slab with its other bare atoms of group IV capped by H, since the potential can let them catch the fragments. A saddle from there was only a first guess on the bare slab. 2 of the lowest paths were then tried in DFT. The record gives one that runs downhill from the gas if there is one, and otherwise the lowest, preferring those without side reactions. Each saddle has a negative curvature in DFT, and was followed down on both sides. A lower path, or another reaction altogether, may exist. Any barrier between the gas and the path's start wasn't searched for in DFT.", "zero_point_terms": "They are harmonic, from the vibrations of 10 atoms at and around the reacting bonds, with all the others held. Each is for r²SCAN+rVV10's own states, and needn't suit a method whose value is between others. ", "warnings": "The optimiser's points go through the program's interface for dynamics, which can warn of a trajectory's energy whenever the search jumps to an unrelated structure. A real change of electronic state at a given structure shows against its single point, and is then listed as a doubt."}, "known_errors": ["This sort of step missed our check against measurements. Against 3 measured activation energies of hydrides' and HCl's sticking on Si(001) and Ge(001), with zero-point terms added and the lowest of our mechanisms for each, r²SCAN+rVV10 was off by 0.33 eV on average (98% of their mean size), and too low in each. On the same structures the error was 0.26 eV (77%) in HSE06-D3(BJ), 0.21 eV (62%) in rev-vdW-DF2, 0.19 eV (57%) in RPBE. An apparent activation energy of sticking is only a rough measure of the saddle's energy from the gas.", "In 94 random steps of this kind, a second search with two to four times the tries found a path more than 0.1 eV lower, or one with no barrier, in 6, where barriers averaged 1.0 eV. Six slower ones hadn't ended, and neither search can find a mechanism that wasn't among its routes.", "On our structures, mostly of non-metals, VASP's single points repeated 133 of r²SCAN+rVV10's barriers to 0.008 eV on average (1% of their mean size), and 159 reaction energies to 0.012 eV (1%). A finer k-mesh moved such values by under 0.01 eV on average (under 1%), and by 0.17 eV at most.", "Energies are electronic ones, extrapolated to no smearing, with no zero-point, thermal or entropy terms and no spin–orbit coupling. They hold for this slab and coverage, and the slab's size wasn't varied for this case."], "doubts": ["Some of these results are doubtful; see the notes after them."], "reacting_bonds": {"site_and_mechanism": "AsH₂ goes to a surface Si atom and H to the other", "bonds_to_form": ["As145–Si12", "H146–Si11"], "bonds_to_break": ["As145–H146"]}, "outcome": "One saddle was found on the path.", "values": [{"quantity": "barrier", "definition": "The energy of the saddle less that of the adsorbed complex. The path itself starts 0.10 eV above the latter, and no barrier between those two was calculated.", "eV": {"r²SCAN+rVV10": 0.65, "HSE06-D3(BJ)": 0.7, "rev-vdW-DF2": 0.61, "RPBE": 0.58}, "agreement": "The slab's 3 methods with dispersion span 0.09 eV, or 14% of r²SCAN+rVV10's value.", "zero_point_term_to_add_eV": {"r²SCAN+rVV10": -0.08}}, {"quantity": "saddle's energy from the gas", "definition": "The energy of the saddle less that of the reactants apart. It's negative where the saddle lies below the gas's level.", "eV": {"r²SCAN+rVV10": -0.38, "HSE06-D3(BJ)": -0.51, "rev-vdW-DF2": -0.26, "RPBE": 0.13}, "agreement": "The slab's 3 methods with dispersion agree on the sign, and span 0.25 eV, or 66% of r²SCAN+rVV10's value. RPBE, without dispersion, has the opposite sign to r²SCAN+rVV10.", "zero_point_term_to_add_eV": {"r²SCAN+rVV10": -0.01}}, {"quantity": "reverse barrier", "definition": "The energy of the saddle less that of the path's end.", "eV": {"r²SCAN+rVV10": 2.18, "HSE06-D3(BJ)": 2.14, "rev-vdW-DF2": 2.07, "RPBE": 2.07}, "agreement": "The slab's 3 methods with dispersion span 0.11 eV, or 5% of r²SCAN+rVV10's value.", "zero_point_term_to_add_eV": {"r²SCAN+rVV10": -0.07}}, {"quantity": "adsorption energy", "definition": "The energy of the adsorbed complex less that of the reactants apart. It's negative where the gas binds, before it reacts. Only places near the reacting sites were searched.", "eV": {"r²SCAN+rVV10": -1.03, "HSE06-D3(BJ)": -1.22, "rev-vdW-DF2": -0.87, "RPBE": -0.45}, "agreement": "The slab's 3 methods with dispersion agree on the sign, and span 0.35 eV, or 34% of r²SCAN+rVV10's value. RPBE, without dispersion, has the same sign as r²SCAN+rVV10.", "zero_point_term_to_add_eV": {"r²SCAN+rVV10": 0.07}}, {"quantity": "reaction energy", "definition": "The energy of the path's end less that of the reactants apart. It's negative where the step releases energy. The product is the minimum in which this path ends, and may not be the lowest.", "eV": {"r²SCAN+rVV10": -2.56, "HSE06-D3(BJ)": -2.65, "rev-vdW-DF2": -2.33, "RPBE": -1.94}, "agreement": "The slab's 3 methods with dispersion agree on the sign, and span 0.32 eV, or 12% of r²SCAN+rVV10's value. RPBE, without dispersion, has the same sign as r²SCAN+rVV10.", "zero_point_term_to_add_eV": {"r²SCAN+rVV10": 0.06}}], "rate_constants": {"about": "log₁₀ of rates in s⁻¹ over one saddle at one site, by harmonic transition-state theory. Each takes its method's energies, and r²SCAN+rVV10's quantum vibrations of the atoms that the zero-point terms cover, with those under 50 cm⁻¹ raised to that. The spread is that of the methods with dispersion. It isn't the whole error, since tunnelling, other paths, anharmonic motion and the other atoms' entropy are left out. None is given where a barrier is too low for the theory, or from a molecule that the method binds by under 3kT. They haven't been checked against measurements, and aren't rates of growth or etching.", "tables": [{"of": "From the gas over the saddle. It's for a free site and an ideal gas at 1 Torr, and holds while adsorbed molecules mostly desorb again. None is given where they would mostly fill the site.", "rates": [{"celsius": 400, "log10_per_second": {"r²SCAN+rVV10": null, "HSE06-D3(BJ)": null, "rev-vdW-DF2": 3.9, "RPBE": 1.0}}, {"celsius": 600, "log10_per_second": {"r²SCAN+rVV10": 4.3, "HSE06-D3(BJ)": null, "rev-vdW-DF2": 3.6, "RPBE": 1.4}}, {"celsius": 800, "log10_per_second": {"r²SCAN+rVV10": 4.0, "HSE06-D3(BJ)": null, "rev-vdW-DF2": 3.5, "RPBE": 1.6}}, {"celsius": 1000, "log10_per_second": {"r²SCAN+rVV10": 3.9, "HSE06-D3(BJ)": 4.4, "rev-vdW-DF2": 3.4, "RPBE": 1.9}, "spread_in_decades": 1.0}]}, {"of": "From the adsorbed complex over the saddle. The molecule can desorb instead, so this doesn't rank gases by how readily they react. ", "rates": [{"celsius": 400, "log10_per_second": {"r²SCAN+rVV10": 8.2, "HSE06-D3(BJ)": 7.7, "rev-vdW-DF2": 8.4, "RPBE": 8.7}, "spread_in_decades": 0.7}, {"celsius": 600, "log10_per_second": {"r²SCAN+rVV10": 9.2, "HSE06-D3(BJ)": 8.9, "rev-vdW-DF2": 9.4, "RPBE": 9.6}, "spread_in_decades": 0.5}, {"celsius": 800, "log10_per_second": {"r²SCAN+rVV10": 9.8, "HSE06-D3(BJ)": 9.6, "rev-vdW-DF2": 10.0, "RPBE": 10.1}, "spread_in_decades": 0.4}, {"celsius": 1000, "log10_per_second": {"r²SCAN+rVV10": 10.3, "HSE06-D3(BJ)": 10.0, "rev-vdW-DF2": 10.4, "RPBE": 10.5}, "spread_in_decades": 0.4}]}, {"of": "Backwards from the path's end over the saddle.", "rates": [{"celsius": 400, "log10_per_second": {"r²SCAN+rVV10": -2.9, "HSE06-D3(BJ)": -2.6, "rev-vdW-DF2": -2.1, "RPBE": -2.1}, "spread_in_decades": 0.8}, {"celsius": 600, "log10_per_second": {"r²SCAN+rVV10": 0.7, "HSE06-D3(BJ)": 1.0, "rev-vdW-DF2": 1.4, "RPBE": 1.4}, "spread_in_decades": 0.7}, {"celsius": 800, "log10_per_second": {"r²SCAN+rVV10": 3.1, "HSE06-D3(BJ)": 3.3, "rev-vdW-DF2": 3.6, "RPBE": 3.6}, "spread_in_decades": 0.5}, {"celsius": 1000, "log10_per_second": {"r²SCAN+rVV10": 4.6, "HSE06-D3(BJ)": 4.8, "rev-vdW-DF2": 5.1, "RPBE": 5.1}, "spread_in_decades": 0.5}]}]}, "notes": ["HSE06-D3(BJ)'s values are less sure, since the program warned of the surface before the step, the saddle, the path's end and the adsorbed complex (dispersion reference change)."], "states": {"about": "All of these are r²SCAN+rVV10's, unless a key names another method. An atom's number is its place in the cell, and a bonded neighbour is any atom within about 1.3 times the sum of the covalent radii, which at a saddle can be a mere contact. Energies count from the surface before the step, with any arriving gas far away. An imaginary wavenumber is from DFT's curvature along a direction that the optimiser's model gave, so its size is a lower limit. Stiff vibrations are the harmonic ones above 1300 cm⁻¹, of the atoms around the reacting bonds alone. Bader's charges are left out where their basins were doubtful, and on a slab with covalent bonds between like atoms, where their signs can mislead. Löwdin's are on another scale, and are too positive by the electrons that their orbitals miss, as their mean shows. Atoms' moments are Hirshfeld's. A slab's gap and edges are those of the whole thin slab at its k-points, surface states and underside included, so they aren't the material's own. Those points omit Γ, so they can overstate even the slab's gap, and serve only to compare states. Where a molecule has no bound empty level, its LUMO is a state of its box. The dipole is the whole cell's, and is positive where its positive end is on top.", "in_order": [{"state": "the surface before the step", "is": "a minimum", "bonded_neighbours_Å": {"Si11": "Si12 2.31, Si27 2.38, Si23 2.39", "Si12": "Si11 2.31, Si24 2.33, Si28 2.33"}, "loewdin_charges_e": {"Si11": -0.13, "Si12": 0.23, "mean of all atoms": 0.04}, "moments_muB": {"cell": 1.0, "Si8": 0.56}, "gap_eV": {"r²SCAN+rVV10": 0.6, "HSE06-D3(BJ)": 0.95}, "band_edges_from_the_vacuum_eV": {"r²SCAN+rVV10": {"highest_filled": -5.32, "lowest_empty": -4.72}, "HSE06-D3(BJ)": {"highest_filled": -5.47, "lowest_empty": -4.52}}, "dipole_e_Å": -0.33}, {"state": "the arriving gas", "is": "a molecule of AsH₃", "lengths_Å": {"As145–H146": 1.52}, "stiff_vibrations_per_cm": [2189, 2204, 2204], "bonded_neighbours_Å": {"As145": "H148 1.52, H147 1.52, H146 1.52", "H146": "As145 1.52"}, "loewdin_charges_e": {"As145": 0.09, "H146": 0.03, "mean of all atoms": 0.04}, "homo_lumo_gap_eV": {"r²SCAN+rVV10": 6.79, "HSE06-D3(BJ)": 6.85}}, {"state": "the adsorbed complex", "is": "a minimum off the path, the lowest that was found with the gas whole, which may lie at another site", "energy_eV": -1.03, "lengths_Å": {"As145–H146": 1.5, "As145–Si15": 2.42, "As145–Si27": 3.72}, "stiff_vibrations_per_cm": [2133, 2260, 2279], "bonded_neighbours_Å": {"Si15": "Si31 2.37, Si27 2.37, Si16 2.42, As145 2.42", "Si27": "Si43 2.34, Si15 2.37, Si42 2.38, Si11 2.38", "As145": "H147 1.50, H146 1.50, H148 1.51, Si15 2.42", "H146": "As145 1.50"}, "loewdin_charges_e": {"Si15": 0.12, "Si27": 0.04, "As145": 0.44, "H146": 0.07, "mean of all atoms": 0.04}, "moments_muB": {"cell": 1.0, "Si8": 0.57}, "gap_eV": {"r²SCAN+rVV10": 0.58, "HSE06-D3(BJ)": 0.94}, "dipole_e_Å": 0.19, "other_bonds_since_the_reactants": "Si15–As145 formed"}, {"state": "the path's start", "is": "a minimum", "energy_eV": -0.93, "lengths_Å": {"As145–Si12": 2.43, "H146–Si11": 4.34, "As145–H146": 1.5}}, {"state": "the saddle", "is": "a saddle", "energy_eV": -0.38, "lengths_Å": {"As145–Si12": 2.4, "H146–Si11": 2.19, "As145–H146": 1.62}, "angles_deg": {"H146–As145–Si12": 86, "As145–H146–Si11": 113}, "imaginary_wavenumber_per_cm": 830, "stiff_vibrations_per_cm": [1541, 2077, 2250], "bonded_neighbours_Å": {"Si11": "Si27 2.38, Si23 2.38, Si12 2.41", "Si12": "Si24 2.34, Si28 2.34, Si11 2.41, As145 2.40", "As145": "H148 1.50, H147 1.52, H146 1.62, Si12 2.40", "H146": "As145 1.62"}, "loewdin_charges_e": {"Si11": -0.18, "Si12": 0.1, "As145": 0.31, "H146": 0.07, "mean of all atoms": 0.04}, "moments_muB": {"cell": 1.0, "Si8": 0.57}, "gap_eV": {"r²SCAN+rVV10": 0.62, "HSE06-D3(BJ)": 0.99}, "dipole_e_Å": 0.12}, {"state": "the path's end", "is": "a minimum", "energy_eV": -2.56, "lengths_Å": {"As145–Si12": 2.38, "H146–Si11": 1.49, "As145–H146": 3.89}, "stiff_vibrations_per_cm": [2126, 2151, 2160], "bonded_neighbours_Å": {"Si11": "H146 1.49, Si27 2.36, Si23 2.37, Si12 2.41", "Si12": "Si24 2.35, Si28 2.36, Si11 2.41, As145 2.38", "As145": "H148 1.52, H147 1.52, Si12 2.38", "H146": "Si11 1.49"}, "loewdin_charges_e": {"Si11": 0.16, "Si12": 0.12, "As145": 0.04, "H146": -0.04, "mean of all atoms": 0.04}, "moments_muB": {"cell": 1.0, "Si8": 0.57}, "gap_eV": {"r²SCAN+rVV10": 0.63, "HSE06-D3(BJ)": 0.99}, "dipole_e_Å": -0.25}]}, "structures": {"about": "Positions in Å of the reacting groups and the atoms that hold them, with the vacuum along +z. The slab is periodic in its plane, so two bonded atoms may be printed a cell apart. The minima and saddles are r²SCAN+rVV10's.", "the path's start": "Si11 8.26 7.64 15.31; Si12 10.61 7.71 14.76; Si23 7.84 5.81 13.80; Si24 11.40 5.75 13.72; Si27 7.80 9.46 13.82; Si28 11.39 9.70 13.76; As145 11.85 7.73 16.84; H146 11.61 8.87 17.78; H147 13.35 7.76 16.70; H148 11.65 6.56 17.77", "the saddle": "Si11 8.32 7.64 15.17; Si12 10.70 7.72 14.78; Si23 7.82 5.77 13.78; Si24 11.42 5.74 13.75; Si27 7.79 9.51 13.79; Si28 11.40 9.71 13.78; As145 10.80 7.84 17.18; H146 9.20 8.11 17.12; H147 11.90 8.43 18.05; H148 10.78 6.43 17.68", "the path's end": "Si11 8.44 7.65 14.99; Si12 10.84 7.70 15.00; Si23 7.83 5.73 13.75; Si24 11.41 5.79 13.75; Si27 7.79 9.57 13.76; Si28 11.40 9.66 13.80; As145 11.68 7.77 17.23; H146 7.88 7.67 16.38; H147 13.10 7.54 16.73; H148 11.46 6.27 17.40"}, "notes_on_the_results": {"doubts": ["In the adsorbed complex the molecule is bonded to Si15, outside the named site. So a value that counts from or to that complex isn't this site's own.", "Another proposed path, which might be lower, came to nothing in DFT. A fragment took another site first."]}, "run_times": ["relaxations with the learned potential PET-MAD and D3(BJ) (144 atoms): 76 s on 8 vCPUs (Intel Xeon).", "r²SCAN+rVV10 relaxation in our DFT code, with the learned potential PET-MAD choosing the steps, 4 runs (144 to 148 atoms): 314 to 982 s each on 16 vCPUs (AMD EPYC, Intel Xeon).", "r²SCAN+rVV10 single point in our DFT code, with a search for lower electronic states, 7 runs (144 to 148 atoms): 158 to 296 s each on 16 vCPUs (AMD EPYC).", "search for the step's paths with the learned potential PET-MAD and D3(BJ), 2 runs (148 to 161 atoms): 4,831 to 10,275 s each on 16 vCPUs (AMD EPYC).", "r²SCAN+rVV10 relaxation of a molecule in our DFT code, with the learned potential PET-MAD choosing the steps (4 atoms): 14 s on 8 vCPUs (AMD EPYC).", "r²SCAN+rVV10 single point of a molecule in our DFT code, with a search for lower electronic states (4 atoms): 15 s on 8 vCPUs (AMD EPYC).", "r²SCAN+rVV10 search for saddles and their ends in our DFT code, with the learned potential PET-MAD choosing the steps (148 atoms): 7,263 s on 16 vCPUs (AMD EPYC).", "rev-vdW-DF2 single point of a molecule in our DFT code, with a search for lower electronic states (4 atoms): 11 s on 8 vCPUs (AMD EPYC).", "RPBE single point of a molecule in our DFT code, with a search for lower electronic states (4 atoms): 7 s on 8 vCPUs (AMD EPYC).", "HSE06-D3(BJ) single point of a molecule in our DFT code, with a search for lower electronic states (4 atoms): 12 s on 8 vCPUs (AMD EPYC).", "rev-vdW-DF2 single point in our DFT code, with a search for lower electronic states (144 atoms): 174 s on 16 vCPUs (AMD EPYC).", "RPBE single point in our DFT code, with a search for lower electronic states (144 atoms): 87 s on 16 vCPUs (AMD EPYC).", "HSE06-D3(BJ) single point in our DFT code, with a search for lower electronic states (144 atoms): 24 s on one H200.", "rev-vdW-DF2 single points on 3 structures in our DFT code, with a search for lower electronic states (148 atoms): 546 s on 16 vCPUs (Intel Xeon).", "RPBE single points on 3 structures in our DFT code, with a search for lower electronic states (148 atoms): 325 s on 16 vCPUs (AMD EPYC).", "HSE06-D3(BJ) single points on 3 structures in our DFT code, with a search for lower electronic states (148 atoms): 71 s on one H200.", "r²SCAN+rVV10 force constants by finite differences in our DFT code, 4 runs (144 to 148 atoms): 1,019 to 2,961 s each on 16 vCPUs (AMD EPYC).", "r²SCAN+rVV10 force constants by finite differences in our DFT code (4 atoms): 38 s on 8 vCPUs (AMD EPYC)."]}